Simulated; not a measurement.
{"formula": "MnPd2Au2", "space_group": "C2/m", "property": "plasma frequency and Fermi velocity", "method": {"name": "r²SCAN", "program": "The DFT code and BoltzTraP2 26.3.1", "known_error": "In our tests on 28 metals, its plasma frequencies missed the measured ones by 13% in the median and were mostly too high, most of all in the magnets Fe and FeSn, at 1.7 and 2.6 times the measured."}, "notes": ["BoltzTraP2 interpolated the bands from 9894 irreducible k-points. The sums over the Fermi surface are at 300 K, without spin–orbit coupling. The plasma frequency is Drude's, unscreened. All electrons are taken to have one mean free path λ, which isn't calculated. Correlations that make electrons heavier are left out.", "These are the figures of the magnetic order that is given, and can change much with that order.", "The remaining notes are on the crystal's structure and ground state.", "r²SCAN can give a metal moments that are too large, or that the real one lacks, and can choose the wrong order."], "values": {"plasma_frequency_eV": 3.9, "rms_fermi_velocity_1e5_m_per_s": 5.38, "resistivity_times_mean_free_path_1e-16_ohm_m2": 18.5, "lowest_plasma_frequency_eV": 3.45, "highest_plasma_frequency_eV": 4.16, "resistivity_times_mean_free_path_along_best_axis_1e-16_ohm_m2": 16.8, "resistivity_times_mean_free_path_along_worst_axis_1e-16_ohm_m2": 23.0}, "structure": {"cell": {"a": 8.941, "b": 3.967, "c": 8.992, "beta": 90.35}, "sites": [["Mn", "4i", 0.2456, 0, 0.2449], ["Pd", "4i", 0.3498, 0, 0.9482], ["Pd", "4i", 0.4503, 0, 0.6527], ["Au", "4i", 0.0532, 0, 0.8506], ["Au", "4i", 0.1508, 0, 0.5503]], "relaxed_in": "r²SCAN", "starting_structure": "a calculated one from the Alexandria database"}, "ground_state": {"method": "r²SCAN", "program": "dft", "energy_above_hull_meV_per_atom": 30, "magnetic_order": "antiferromagnetic"}, "notes_on_the_results": {"notes": ["The plasma frequency is 4.16 eV at 4° from [101], 4.05 along b and 3.45 at 5° from [10−1], with a root mean square of 3.90. On their own k-mesh, these sums have 0.32 states per eV and atom at the Fermi level.", "The resistivity times λ is 16.8 × 10⁻¹⁶ Ω m² along b, 17.0 at 4° from [101] and 23.0 at 5° from [10−1], with a harmonic mean of 18.5."]}, "run_times": {"this_property": ["r²SCAN single point with band energies, 66 runs (20 atoms, 320 k-points, spin-polarised): from 47 s (bands at 72 k-points) to 3.2 min (bands at 291 k-points) on 16 vCPUs, summing to 2.4 h.", "BoltzTraP2, band interpolation and Boltzmann transport, 4 runs (20 atoms, 16 bands): from 5 s (72 irreducible k-points) to 15 s (1,332 irreducible k-points) on 4 vCPUs (AMD EPYC), summing to 31 s.", "BoltzTraP2, band interpolation and Boltzmann transport, 2 runs (20 atoms, 16 bands): 41 s (3,587 irreducible k-points) and 4.1 min (9,894 irreducible k-points) on 32 vCPUs (AMD EPYC).", "Together these used 42 vCPU-hours."]}}